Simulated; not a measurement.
{"formula": "NbRhGe", "space_group": "F-43m", "property": "point defect", "of": {"defect": "Ge vacancy"}, "method": {"name": "DD-RSH-CAM supercell at one k-point, with the atoms held where r²SCAN left them after a search in PBEsol, and corrected for its size", "program": "VASP 6.6.1, with our DFT code for the band gap and the permittivities, our DFT code for the step to the valence-band top, and pydefect 0.10.1 for the correction", "known_error": "This sort of defect wasn't checked systematically, but donors' levels deeper than 0.1 eV were 0.4 eV from measured ones on average, and anion vacancies' 0.2 eV. Any check of this hybrid's levels against measurement, here or in the notes, used r²SCAN's step from the supercell's highest filled level to the valence-band top. None was repeated with the hybrid's own step, which is used here. That step is calculated in our DFT code, and is taken to be the same in VASP."}, "notes": ["Each charge's spin was chosen at a k-point that splits degenerate levels, and in PBEsol unless another came close there, so a higher one may be the true one.", "The remaining notes are on the crystal's structure and ground state.", "In an intermetallic compound, boride, carbide or silicide of a transition metal, the gap in r²SCAN can be too wide as well as too narrow."], "caution": "Some of these results are doubtful; see the notes after them.", "structure": {"cell": {"a": 5.94}, "sites": [["Nb", "4a", 0, 0, 0], ["Rh", "4c", 0.25, 0.25, 0.25], ["Ge", "4b", 0.5, 0.5, 0.5]], "relaxed_in": "r²SCAN", "starting_structure": "a guess, made by putting other elements into a known structure and scaling its cell"}, "values": {"host_band_gap_eV": 1.06, "stable_charges": [2, 1, 0, -1], "further_charges_may_be_stable": true, "transition_levels": [{"charges": "+2/+1", "above_valence_band_eV": 0.49, "below_conduction_band_eV": 0.57}, {"charges": "+1/0", "above_valence_band_eV": 0.65, "below_conduction_band_eV": 0.42}, {"charges": "0/-1", "above_valence_band_eV": 0.87, "below_conduction_band_eV": 0.19}]}, "ground_state": {"method": "r²SCAN", "program": "our DFT code", "energy_above_hull_meV_per_atom": 7, "magnetic_order": "none"}, "notes_on_the_results": {"notes": ["Charges from +2 to −4 were calculated, in a supercell of 48 atoms whose images lie 10.3 Å apart. There, at one mean-value k-point, away from Γ, VASP relaxed 17 defect structures with PBEsol, and then, with r²SCAN, the best at each charge that the defect held. A relaxation stops, often at its first step in the second functional, once it is predicted to gain under 4 meV more in the first or 8 meV in the second, and that gain is counted. One that runs out of steps may have up to 50 meV left. The size correction (after Kumagai and Oba) uses a static permittivity of 29.", "VASP then ran DD-RSH-CAM on seven of the defect's structures and on the perfect cell, with the atoms held. Those are the states that were stable in r²SCAN or might become so, and the hybrid hasn't tested any other charge. The valence-band top is the perfect cell's highest level, moved by DD-RSH-CAM's own step from its k-point to the true top, and the gap of 1.1 eV is DD-RSH-CAM's by our DFT code. The step from the perfect cell's highest filled level to the valence-band top is 0.16 eV, by two DD-RSH-CAM runs in our DFT code on r²SCAN's structures: the perfect supercell at its one k-point, and the crystal's own cell on a k-mesh. Having only one k-point shifts that level, usually downwards through the exact exchange, and counting the step from it cancels that error. DD-RSH-CAM's share of exact exchange falls from 100% at short range to 5% at long range, which is the inverse of the crystal's electronic permittivity, and is half way between at 0.3 Å. Where a band edge is made of d levels whose shell isn't full, DD-RSH-CAM's gap can be far too wide: by 1 to 3 eV in the monoxides from MnO to NiO (Liu et al., 2020, J. Phys.: Condens. Matter 32, 015502). In our tests it is 0.7 eV too wide in TiO₂, whose shell is empty, and in LiCoO₂, whose cobalt has no moment, it is 6.5 eV where HSE06 gives 4.2.", "A charge of −2 isn't counted, since its last carriers may belong to the host, and stay near the defect only in so small a cell. But it may be a real state of the defect.", "As the Fermi level rises through the gap, the defect's charge seems to go from +2 to +1, then 0, then −1, then −2. (+2/+1) lies 0.49 eV above the valence-band top and 0.57 eV below the conduction-band bottom. (+1/0) lies 0.65 eV above the valence-band top and 0.42 eV below the conduction-band bottom. (0/−1) lies 0.87 eV above the valence-band top and 0.19 eV below the conduction-band bottom. (−1/−2) isn't settled, and came out 0.91 eV above the valence-band top and 0.15 eV below the conduction-band bottom.", "Counting from the valence-band top, the study from r²SCAN's energies, in HSE06's gap of 1.3 eV, has (+2/+1) at 0.69 eV; (+1/0) at 0.84 eV; (0/−1) at 1.08 eV. That puts (+2/+1) 0.66 eV, (+1/0) 0.51 eV and (0/−1) 0.26 eV below HSE06's conduction-band bottom. Not all of that study's levels are settled.", "At a charge of 0, its 4 nearest Rh (at first 2.57 Å away) move by under 0.05 Å on average, and its 6 nearest Nb (at first 2.97 Å away) move by under 0.05 Å on average. At a charge of −1, with three unpaired electrons and 76% of the atoms' spin on six Nb, its 4 nearest Rh (at first 2.57 Å away) move by under 0.05 Å on average, and its 6 nearest Nb (at first 2.97 Å away) move by under 0.05 Å on average. At a charge of +1, with one unpaired electron and 75% of the atoms' spin on six Nb, its 4 nearest Rh (at first 2.57 Å away) move about 0.05 Å inwards, and its 6 nearest Nb (at first 2.97 Å away) move about 0.05 Å outwards. At a charge of −2, with two unpaired electrons and 73% of the atoms' spin on six Nb, its 4 nearest Rh (at first 2.57 Å away) move about 0.05 Å outwards, and its 6 nearest Nb (at first 2.97 Å away) move about 0.05 Å inwards. At a charge of +2, its 4 nearest Rh (at first 2.57 Å away) move about 0.1 Å inwards, and its 6 nearest Nb (at first 2.97 Å away) move about 0.05 Å outwards.", "This method has missed carriers that trap themselves on low-spin Co in its oxides, so it may miss one on Rh here, and a level near a band edge may in truth be deeper. That near the conduction-band bottom, and at so high a charge, (−1/−2) may not lie in the gap at all, given the error of the correction for the cell's size.", "In r²SCAN another spin lay about as low at a charge of 0 and −1. The hybrid wasn't run with that spin, so such a charge may be more stable than it seems here.", "The charges +1 and 0 are stable by 0.11 eV at most, which is within this method's error, so they may not all be stable.", "The remaining notes are on the crystal's structure and ground state.", "The crystal lies 7 meV per atom above another structure of this formula, one from the Materials Project in space group Pnma."]}, "run_times": {"this_property": ["Our DFT code, r²SCAN DFPT permittivity and Born charges with their ground state (3 atoms, 432 k-points, 1,024-point k-mesh for the density and further k-points of its own for the field's response): 26 s on 4 vCPUs (AMD EPYC).", "Our DFT code, RPA@r²SCAN dielectric matrix at one q-point with its ground state (3 atoms, 2×2×2 k-mesh, 470 empty bands, 150 eV screening cutoff): 3 s on 4 vCPUs (AMD EPYC).", "Our DFT code, DD-RSH-CAM single point (3 atoms, 7×7×7 k-mesh): 16 s on 16 vCPUs (Intel Xeon).", "Our DFT code, DD-RSH-CAM's screened stand-in single point with band energies (3 atoms, 7×7×7 k-mesh, bands at 3 k-points): 36 s on 16 vCPUs (Intel Xeon).", "Our DFT code, r²SCAN single point (3 atoms, 6×6×6 k-mesh): 5 s on 4 vCPUs (Intel Xeon).", "Our DFT code, HSE06 single point with band energies (3 atoms, 7×7×7 k-mesh, bands at 3 k-points): 23 s on 16 vCPUs (Intel Xeon).", "Our DFT code, r²SCAN single point with band energies (3 atoms, 7×7×7 k-mesh, bands at 4 k-points): 6 s on 4 vCPUs (Intel Xeon).", "Our DFT code, r²SCAN DFPT Γ-point phonons, permittivity and Born charges with their ground state (3 atoms, 432 k-points, 1,024-point k-mesh for the density and further k-points of its own for the field's response): 32 s on 4 vCPUs (Intel Xeon).", "pydefect, finite-size charge corrections, 27 runs: 2 to 3 s each on 4 vCPUs, summing to 57 s.", "Our DFT code, DD-RSH-CAM single point of the perfect supercell for the step to the valence-band top (48 atoms, 1 k-point): 24 s on 16 vCPUs (Intel Xeon).", "Our DFT code, DD-RSH-CAM single point with band edges for the step to the valence-band top (3 atoms, 441 k-points): 18 s on 16 vCPUs (Intel Xeon).", "Its runs, timed or not, include those on the perfect crystal, and the semilocal search for the defect's structures."]}}